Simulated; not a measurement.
{"formula": "Tl4Sc3PaTe8", "space_group": "R-3m", "property": "relaxed structure and formation energy", "method": {"name": "r²SCAN+rVV10", "program": "dft", "known_error": "On compounds of Pa to Cm in our tests, with or without rVV10, it missed over 50 measured formation enthalpies by 0.07 to 0.08 eV per atom and 147 volumes by 2.2% on average. Its competing phases and elements may have used any of our builds. Put on one zero, their energies agreed within 0.13 meV per atom in nine of ten, but about one magnetic run in fifty ended in another state."}, "notes": ["A learned potential took the relaxation's first steps, and DFT finished it. No distortion of lower symmetry was looked for, except any that an order of spins or orbitals brings, so the crystal may be unstable against one.", "The values with spin–orbit coupling rest on a further run, with no atom moved and the spins started along c. All the others leave it out. With Pa to Cm we haven't tested the coupling's effect on the formation energy against measurement, and it can differ much between functionals and between programs.", "The hull is built from a list of measured and predicted phases of these elements, in the same method. Most of those were relaxed by a learned potential and then loosely by DFT, which in a few left the potential's cell as it was.", "In our tests the cohesive energies of 22 transition metals missed by 0.4 eV per atom on average, and a compound carries its elements' errors in proportion.", "In our tests the cohesive energies of Th to Cm missed by up to 1 eV per atom.", "Without spin–orbit coupling, which lowers free atoms of Tl, Pb, Bi and Po, the cohesive energy is too high.", "The states at the Fermi level are averaged over about 0.1 eV.", "A label such as Tl1 counts that element's sites, in the structure's order.", "Our list of phases has no other structure of this formula, so none was compared.", "Few compounds of Pa have been made, so a missing competing phase is likelier than usual.", "A partly filled 5f shell has several states in r²SCAN, and a calculation can end in one that is up to 0.1 eV per atom above the lowest, with another gap and another ranking of the magnetic orders. In our tests, r²SCAN's volumes for metals with moments on uranium, plutonium or americium ran from 6% too small to 15% too large.", "Protactinium has no stable isotope, so this crystal is radioactive.", "DFT can miss strong correlation in the 5f bands of protactinium, so the real states at the Fermi level may be quite different.", "r²SCAN+rVV10 can give a metal moments that are too large, or that the real one lacks, and can choose the wrong order."], "caution": "Some of these results are doubtful; see the notes after them.", "values": {"formation_energy_eV_per_atom": -0.98, "energy_above_hull_meV_per_atom": 27, "cohesive_energy_eV_per_atom": 4.04, "band_gap_eV": 0.0, "states_at_fermi_level_per_eV_per_atom": 0.22, "unenhanced_sommerfeld_coefficient_mJ_per_K2_per_mol_of_atoms": 0.53, "density_g_per_cm3": 7.13, "volume_Å3_per_atom": 32.08, "magnetic_order": "antiferromagnetic", "kind_of_order_is_decided_in_this_method": false, "net_moment_μB_per_formula_unit": 0.0, "formation_energy_with_spin_orbit_eV_per_atom": -0.942, "band_gap_with_spin_orbit_eV": 0.0, "states_at_fermi_level_with_spin_orbit_per_eV_per_atom": 0.31, "dimensions_of_bonding": 3, "is_polar": false, "nearest_neighbours_Å": {"Sc–Te": 2.96, "Pa–Te": 3.08, "Tl–Te": 3.34}, "neighbours": {"Tl1": "6 Te at 3.34 Å [TlTe₆ octahedron, angles 76 to 104°]", "Tl2": "6 Te (4 at 3.44 and 2 at 3.46 Å) [TlTe₆ octahedron, angles 76 to 104°]", "Sc": "6 Te (2 at 2.96 and 4 at 2.97 Å) [ScTe₆ octahedron]", "Pa": "6 Te at 3.08 Å [PaTe₆ octahedron]", "Te1": "3 Sc at 2.96 Å and 3 Tl at 3.46 Å", "Te2": "2 Sc at 2.97 Å, 1 Pa at 3.08 Å and 3 Tl (1 at 3.34 and 2 at 3.44 Å)"}, "lowest_mixture_of_other_formulas": [{"formula": "TlScTe2", "space_group": "R-3m", "share_of_atoms": 0.75, "formation_energy_eV_per_atom": -1.079, "structure_is_from": "the Materials Project"}, {"formula": "Pa7Te12", "space_group": "P-6", "share_of_atoms": 0.108, "formation_energy_eV_per_atom": -1.039, "structure_is_by_analogy": true}, {"formula": "Tl2Pa2Te5", "space_group": "Cmce", "share_of_atoms": 0.102, "formation_energy_eV_per_atom": -0.834, "structure_is_from": "OQMD"}, {"formula": "Tl", "share_of_atoms": 0.04}], "energy_above_that_mixture_meV_per_atom": 27}, "structure": {"cell": {"a": 8.532, "c": 24.425}, "sites": [["Tl", "3a", 0, 0, 0], ["Tl", "9e", 0.5, 0, 0], ["Sc", "9d", 0.5, 0, 0.5], ["Pa", "3b", 0, 0, 0.5], ["Te", "6c", 0, 0, 0.2341], ["Te", "18h", 0.1605, 0.8395, 0.0962]], "relaxed_in": "r²SCAN+rVV10", "before_relaxation": {"source": "a calculated one from the Alexandria database", "space_group": "R-3m", "cell": {"a": 8.563, "c": 24.766}, "sites": [["Tl", "3a", 0, 0, 0], ["Tl", "9e", 0.5, 0, 0], ["Sc", "9d", 0.5, 0, 0.5], ["Pa", "3b", 0, 0, 0.5], ["Te", "6c", 0, 0, 0.2335], ["Te", "18h", 0.1616, 0.8384, 0.0969]]}}, "notes_on_the_results": {"notes": ["Through its 6 Te, Tl1 shares edges with 6 Tl and 6 Sc, and corners with 6 Pa. Through its 6 Te, Tl2 shares edges with 6 Tl, 4 Sc and 2 Pa, and corners with 6 Sc. Through its 6 Te, Sc shares edges with 6 Tl, 4 Sc and 2 Pa, and corners with 6 Tl. Through its 6 Te, Pa shares edges with 6 Tl and 6 Sc, and corners with 6 Tl.", "The formation energy is relative to hcp Tl, hcp Sc (ferromagnetic in r²SCAN+rVV10, unlike the real metal; the moments lower that metal by about 40 meV per Sc atom), tetragonal Pa and trigonal Te.", "The moments on protactinium are the spins alone, without the orbital moment, which opposes the spin and is usually as large or larger. The real moments on protactinium, and their order, may be quite different, and in many such metals they vanish.", "The magnetic order is undecided, since the lowest states are too close to rank with confidence.", "The starting structure's symmetry leaves electrons in a partly filled degenerate level, so strains that split it were tried too, and led to this state.", "Spin–orbit coupling, which the search of orders leaves out, splits an f shell's levels by itself, so the real crystal may gain nothing by distorting.", "A distortion to a lower symmetry strains the crystal by up to 0.4%, which is averaged out in the structure that is given."]}, "run_times": {"relaxation_and_ground_state": ["The learned potential PET-MAD, first guess at the structure, which DFT may not use (16 atoms): 10 s on 4 vCPUs (AMD EPYC).", "r²SCAN+rVV10 single point, 3 runs (16 atoms): from 19 s (4×4×4 k-mesh, light settings) to 45 s (25 k-points, spin-polarised) on 4 vCPUs (Intel Xeon), summing to 85 s.", "r²SCAN+rVV10 single point, 14 runs (spin-polarised): from 8 s (32 atoms, 32 k-points, light settings) to 3.6 min (32 atoms, 200 k-points) on 16 vCPUs, summing to 13 min.", "r²SCAN+rVV10 relaxation, 6 runs (spin-polarised): from 77 s (16 atoms, 108 k-points, 6 steps) to 3.7 min (16 atoms, 420 k-points, 2 steps) on 16 vCPUs (Intel Xeon), summing to 13 min.", "r²SCAN+rVV10 single point with band energies (32 atoms, 200 k-points, bands at 97 k-points, spin-polarised): 6.2 min on 16 vCPUs (Intel Xeon).", "r²SCAN+rVV10 single point with density of states (32 atoms, 24 k-points, 192-point k-mesh for the density of states, spin-polarised): 1.8 min on 16 vCPUs (Intel Xeon).", "r²SCAN+rVV10+SOC single point with density of states (32 atoms, 24 k-points, 192-point k-mesh for the density of states): 6.4 min on 16 vCPUs (Intel Xeon).", "Together these used 11 vCPU-hours."]}}